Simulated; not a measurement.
{"formula": "Pd5AgGa", "space_group": "P4/mmm", "property": "orbital make-up of the electronic states", "method": {"name": "r²SCAN, with Löwdin's projections of the states", "program": "our DFT code", "known_error": "In our tests on 61 crystals, our DFT code and VASP agreed within 0.05 eV on a centre and 1 point on a share nine times in ten, but another choice of orbitals often changes a share by 10 to 60% of itself, and typically moves a centre by 0.1 eV, or by 0.3 for an early metal's d and 0.7 for a metal's p."}, "notes": ["Our DFT code projects the states on free atoms' orbitals, made orthogonal by Löwdin's method, and our own script averages over energy, so counts and shares are approximate.", "A shell's centre is the mean energy of the middle 80% of its filled states, over all its element's atoms, and its marks are the means around their 10% and 90% points. Its count includes its share of the bonds, so a formally empty shell has one too.", "Energies are from the Fermi level, and states are counted down to −12 eV, or −17 for Ga 4s and Ga 4p. A shell may have gaps between its marks, so its centre is a mean and needn't be a level. Weight in a distant band can pull a mark far out, and the centre too.", "Densities of states are of both spins, and are converged to about 5%, except beside narrow peaks and in dips. Those at the Fermi level are averaged over about 0.1 eV, so beside a steep edge they take in its tail.", "The rest of the states lies in shells that aren't named, such as most elements' outer s, or in no orbital, as between the atoms. Most metals' empty p shells aren't projected on, so their neighbours' counts and shares take in part of that weight."], "structure": {"cell": {"a": 4.002, "c": 6.939}, "sites": [["Pd", "1a", 0, 0, 0], ["Pd", "4i", 0, 0.5, 0.2861], ["Ag", "1c", 0.5, 0.5, 0], ["Ga", "1b", 0, 0, 0.5]], "relaxed_in": "r²SCAN", "starting_structure": "a calculated one from the Alexandria database"}, "values": {"filled_shells": {"Pd 4d": {"electrons_per_atom": 9.4, "centre_eV": -2.28, "lower_mark_eV": -4.3, "upper_mark_eV": -0.7}, "Ag 4d": {"electrons_per_atom": 9.8, "centre_eV": -4.27, "lower_mark_eV": -5.1, "upper_mark_eV": -1.9}, "Ga 4s": {"electrons_per_atom": 1.2, "centre_eV": -6.96, "lower_mark_eV": -8.2, "upper_mark_eV": -1.9}, "Ga 4p": {"electrons_per_atom": 1.9, "centre_eV": -3.52, "lower_mark_eV": -5.2, "upper_mark_eV": -1.1}}, "states_at_the_fermi_level_per_eV_per_atom": 0.55, "mean_states_per_eV_per_atom_in_ranges_from_the_fermi_level": {"−1.5 to 0 eV": 1.62, "−0.3 to 0 eV": 0.88, "0 to 0.3 eV": 0.37, "0 to 1.5 eV": 0.31}, "shares_at_the_fermi_level_percent": {"Pd 4d": 74, "Ga 4p": 7, "Ag 4d": 3, "Ga 4s": 2, "the rest": 14}, "states_at_the_fermi_level_per_eV_per_atom_of_its_element": {"Pd 4d": 0.58, "Ag 4d": 0.099, "Ga 4s": 0.075, "Ga 4p": 0.29}}, "ground_state": {"method": "r²SCAN", "program": "our DFT code", "energy_above_hull_meV_per_atom": 80, "magnetic_order": "none"}, "notes_on_the_results": {"notes": ["Within 1.5 eV of the Fermi level the density of states, per eV and atom and averaged over about 0.1 eV, is highest (2.71) at −1.00 eV. Within 1.5 eV of the Fermi level it is lowest (0.22) at the upper end of that range."]}, "run_times": {"this_property": ["Our DFT code, r²SCAN single point with density of states (7 atoms, 405 k-points, 2,560-point k-mesh for the density of states): 42 s on 4 vCPUs (AMD EPYC)."]}}